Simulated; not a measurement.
{"material": "amorphous Ge₄₄Sb₂₅Te₁₈Se₁₃", "family": "selector and phase-change alloys", "design": {"base": "Ge", "second": "Te", "second_percent": 18, "third": "Se", "third_percent": 13, "fourth": "Sb", "fourth_percent": 25}, "nominal_atomic_percent": {"Ge": 44.0, "Sb": 25.0, "Se": 13.0, "Te": 18.0}, "method": "A learned potential (a NEP) cooled 6 melts of about 100 atoms (starting temperature 1200 K) at 0.7 K/ps, under 0.3 GPa, and another, PET-MAD, annealed them. r²SCAN+rVV10 then relaxed each glass's atoms and volume at 0 K. The melts were cooled under a load, which was chosen to bring six trial glasses near their measured densities. So fast a quench leaves more disorder than a real glass has, and the composition may really crystallise or unmix. The cells were relaxed in r²SCAN+rVV10 at one k-point, without spin, first by VASP and then more tightly by our DFT code, which moved a cell's atoms by up to 0.06 Å. The density, the neighbours, the spectrum and HSE06's levels are our DFT code's, of the cells as it left them. The moduli, the formation energy and any dielectric constant are VASP's, of the cells as VASP had left them. A cell counts as relaxed if no force is over 0.15 eV/Å. A learned potential proposes how the ions follow a strain or a field, and directions in which it slides are pinned. That can leave one cell's modulus a fifth too high. The moduli are Voigt's averages, an upper bound. Neighbours are counted within 0.4 Å of the sum of their covalent radii but not across four-membered rings, and their means are over the atoms. The mean bond length averages each kind of bond's median. The formation energy is from the elements' crystals and molecules, whose runs had their own cutoff and k-meshes, with no correction. The electrons' responses are plain r²SCAN's. The spectrum is our DFT code's, of independent electrons on a 2×2×2 mesh, with the empty bands raised by HSE06's shift. Tauc's line is fitted where α is 100,000 to 400,000 per cm. The index is at 1550 nm, from that spectrum alone. The index leaves out the defects' absorption, below the Tauc gap or under 0.25 eV in r²SCAN. A nearly gapless cell's index can be a fifth from the others'. The gap between a cell's HSE06 levels is left out where its gap at Γ in r²SCAN+rVV10 is under 0.25 eV, as such a cell may have a lower state with spin. In plain r²SCAN the mean gap of the cells whose HSE06 gaps are given is 0.37 eV at Γ, but 0.21 eV on the spectrum's mesh, so a gap at Γ can overstate a cell's band gap.", "check_against_measurements": {"summary": "Against measurements on chalcogenide films and glasses, this method's mean error, and its root-mean-square error in a change, were: density 3% low and 4% (32 cases, and 1 with no value); Young's modulus 14% low and 20% (32 cases); index 7% high and 11% (18 cases); dielectric constant κ 4% high and 24% (8 cases, and 2 with no value); Tauc gap 22% low and 29% (27 cases). Over amorphous materials of all sorts, they were 1% high and 2% for 50 bond lengths, and 1% high and 13% for 53 coordination numbers. Between like materials the Tauc gap did no better than predicting no change. There were too few cases to judge dielectric constant κ. No formation energy or thermal conductivity was compared. The check didn't have our DFT code's relaxation, spectra and levels, so the errors with those are untested.", "properties": {"density": {"bar": "met", "least_change_taken_as_resolved": "10%"}, "Young's modulus": {"bar": "missed, with an error in a change of 20%, against a bar of 13% and 44% for predicting no change", "least_change_taken_as_resolved": "22%"}, "refractive index": {"bar": "missed, with an error in a change of 11%, against a bar of 3.5% and 22% for predicting no change", "least_change_taken_as_resolved": "13%"}, "mean bond length": {"bar": "missed, with an error in a change of 2.7% among films, against a bar of 2% and 22% for predicting no change", "least_change_taken_as_resolved": "4%"}, "mean coordination number": {"bar": "missed, with an error in a change of 13% (15% among films), against a bar of 10% and 69% for predicting no change", "least_change_taken_as_resolved": "17%"}}, "failed": {"Tauc gap, between like materials": "an error in a change of 29%, against a bar of 9% and 24% for predicting no change"}}, "density_g_per_cm3": {"mean": 5.475, "standard_error": 0.034, "cells": 6}, "youngs_modulus_gpa": null, "refractive_index": null, "tauc_gap_ev": {"mean": 0.363, "standard_error": 0.089, "cells": 6}, "mean_coordination": {"mean": 3.193, "standard_error": 0.017, "cells": 6}, "mean_bond_length_angstrom": {"mean": 2.637, "standard_error": 0.004, "cells": 6}, "formation_energy_ev_per_atom": {"mean": 0.058, "standard_error": 0.003, "cells": 6}, "reuss_lower_bound_on_youngs_modulus_gpa": null, "neighbours": {"Ge": {"Ge": {"number": 1.629, "median_distance_angstrom": 2.497}, "Sb": {"number": 0.886, "median_distance_angstrom": 2.696}, "Se": {"number": 0.576, "median_distance_angstrom": 2.441}, "Te": {"number": 0.708, "median_distance_angstrom": 2.676}}, "Sb": {"Ge": {"number": 1.56, "median_distance_angstrom": 2.696}, "Sb": {"number": 1.08, "median_distance_angstrom": 2.91}, "Se": {"number": 0.173, "median_distance_angstrom": 2.703}, "Te": {"number": 0.42, "median_distance_angstrom": 2.874}}, "Se": {"Ge": {"number": 1.949, "median_distance_angstrom": 2.441}, "Sb": {"number": 0.333, "median_distance_angstrom": 2.703}}, "Te": {"Ge": {"number": 1.731, "median_distance_angstrom": 2.676}, "Sb": {"number": 0.583, "median_distance_angstrom": 2.874}}}, "spectrum": {"note": "Near and below the gap it includes the defect states that so fast a quench leaves. There one cell's transition can dominate, and so coarse a mesh can exaggerate it. Points that those lowest transitions dominate are left out.", "photon_energy_ev": [0.9, 1.4, 1.9, 2.4, 2.9, 3.4], "epsilon_2": [10.491, 14.053, 16.179, 17.564, 17.86, 17.076]}, "each_cells_hse06_gap_between_levels_at_gamma_ev": [0.589, 0.53, null, 0.745, 0.465, 0.462], "hse06_shift_of_the_spectrum_ev": 0.236, "each_cells_refractive_index": [null, 4.92, null, 4.631, 4.816, 5.025], "notes_on_the_results": {"why_null": "Values of refractive_index and each_cells_refractive_index that aren't known to be sound are left out. Values of youngs_modulus_gpa and reuss_lower_bound_on_youngs_modulus_gpa that aren't known to be sound are left out.", "remarks": ["Cell 1 gave no response to a field. As VASP had left it, its gap in r²SCAN is under 0.25 eV on the spectrum's finer mesh, which is too narrow for a finite field, and its response is left out.", "Cell 2 gave no response to a field. As VASP had left it, its gap in r²SCAN is under 0.25 eV, which is too narrow for a finite field.", "Cell 3 gave no response to a field. As VASP had left it, its gap in r²SCAN is under 0.25 eV on the spectrum's finer mesh, which is too narrow for a finite field, and its response is left out.", "Cell 4 gave no response to a field. As VASP had left it, its electrons didn't converge along every axis, and its response is left out.", "HSE06's highest filled and lowest empty levels at Γ may be a defect's.", "HSE06's shift is how much further apart it puts the six levels on each side of the gap, on average, than r²SCAN does.", "Tauc's line is fitted to the cells' mean r²SCAN spectrum of independent electrons, raised by HSE06's shift, where α is 100,000 to 400,000 cm⁻¹.", "The cells that have a spectrum have a mean density of 5.475 g/cm³."]}, "run_times": ["melt and quench on a learned NEP in LAMMPS, and an anneal on PET-MAD-S 1.6, 6 runs (98 to 102 atoms): 977 to 1,132 s each on 4 vCPUs (AMD EPYC).", "r²SCAN+rVV10 relaxation in our DFT code, 6 runs (98 to 102 atoms): 84 to 177 s each on 8 vCPUs (AMD EPYC, Intel Xeon).", "r²SCAN optical spectrum and HSE06 levels in our DFT code, 6 runs (98 to 102 atoms): 111 to 298 s each on 16 vCPUs (AMD EPYC, Intel Xeon)."]}